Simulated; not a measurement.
{"material": "amorphous SiO₂/largely crystalline HfO₂ with an oxide layer of 75% Rb and 25% U", "family": "dipole layers between amorphous silica and largely crystalline hafnia", "design": {"dopant": "Rb", "codopant": "U", "share": 25}, "added_cations_1e14_per_cm2": {"Rb": 5.44, "U": 1.81}, "method": "Learned potentials made this structure. NEP89 quenched the two films, and PET-MAD relaxed them, and then, with every mass set to 25 u, melted the middle of the stack at 5000 K, held it at 3200 K for 4.5 ps, cooled it to 1400 K in 9 ps and then to 100 K, and relaxed it. r²SCAN at 500 eV (PAW, Γ point, dipole correction) then relaxed it for up to 12 steps, towards 0.12 eV/Å. Atoms tagged 0 stayed where the potentials put them, and those tagged 2 moved as one body. The undoped stacks' and crystalline oxides' values were calculated beforehand in the DFT code, with the same PAW files. A threshold shift is the vacuum step of a blank, which is the same stack with a layer of HfO₂, less this stack's.", "check_against_measurements": "This method missed its check: for six elements, differences between mean shifts were 0.32 V off, where 0.25 was allowed and predicting no change gives 0.44. That supports a large change's direction, and not its size. The other quantities are unchecked. No measured shift was compared for Rb. No measured shift was compared for U.", "limits": "There is no silicon channel, gate metal or fixed charge, and the layer was put at the interface by hand. The potentials have no explicit long-range electrostatics. PET-MAD's energies favour large dipoles more than r²SCAN's do, so it probably exaggerates differences between layers. The slab's free faces can set its gap. The melt's height is fixed by an assumed volume for each oxide, which the added thickness mostly repeats.", "note": "This is one small glass. Its step scatters from glass to glass by 0.6 to 1.2 V, depending on the layer, so only the mean of many is a prediction. A state's shares are as the DFT code divides it among the atoms, and another division would give other shares.", "zero_of_the_shifts": "The blank only adds HfO₂ to HfO₂, which should shift nothing, yet its vacuum step lies 0.26 ± 0.05 V from that of the stack with no layer, for an unknown cause. So the zero of these shifts is unsure by about that much, and those from the blank were mostly more negative than the measured ones.", "threshold_shift_of_all_cells_V": {"mean": -1.321, "standard_error": 0.109, "cells": 113, "mean_from_the_stack_with_no_layer": -1.048}, "r2SCAN": {"vacuum_step_hafnia_less_silica_eV": 0.485, "slab_gap_eV": 1.28, "highest_filled_state_shares": {"Si": 0.0, "O": 0.95, "Hf": 0.04, "Rb": 0.0, "U": 0.0}, "lowest_empty_state_shares": {"Si": 0.0, "O": 0.09, "Hf": 0.0, "Rb": 0.0, "U": 0.91}, "threshold_shift_V": -2.28, "largest_force_left_eV_per_angstrom": 0.087, "dopants": {"Rb": {"effective_coordination_number": 5.28, "oxygen_bond_angstrom": 2.932, "share_of_its_oxygens_on_Si": 0.32, "share_of_its_oxygens_on_Hf": 0.64}, "U": {"effective_coordination_number": 3.99, "oxygen_bond_angstrom": 1.973, "share_of_its_oxygens_on_Si": 0.2, "share_of_its_oxygens_on_Hf": 0.6}}, "Si_O_Si_bridges": 46, "oxygens_on_one_Si": 4, "O_O_bonds": 0}, "structure_from_the_learned_potentials": {"cell_angstrom": [10.5, 10.5, 30.0], "elements": "Si O O Si O O Si O O O O O O O O O O O Si Si O Si O O O O Si Si O O Si O O Si Si O Si O Si Si O O O O Si Si O O O O O O O Si Si O O O Si Si Si O O Si O O O Si O O O Si O O O O Hf O O O O Hf O O O O Hf O O O O O O Hf O Hf O O Hf O O O O Hf Hf Hf Hf Hf O Hf Hf Hf Hf O Hf Hf Hf O Hf O O O O Hf O Hf O O O O O O O O O O Hf O O Hf O Hf O O O O O Rb O Rb U U Rb O Rb Rb O O O Rb O", "tags": "00100110100011011001000010011011101100100111100001101101110010010111010111121121111211222212122221221222112121112122112211122111221212221122211211111111111111111", "positions_angstrom": [[9.808, 4.388, 6.183], [6.827, 3.411, 7.977], [8.957, 9.238, 11.734], [0.954, 9.727, 6.63], [6.502, 7.398, 5.634], [4.923, 6.759, 10.048], [3.003, 4.527, 9.387], [2.878, 5.903, 8.539], [8.249, 7.17, 9.996], [0.759, 0.532, 5.645], [5.803, 4.938, 6.186], [9.678, 7.114, 7.638], [5.256, 5.978, 12.6], [2.92, 9.808, 11.504], [9.866, 4.404, 7.798], [3.024, 8.347, 9.361], [9.414, 1.303, 12.068], [4.779, 7.23, 7.471], [6.358, 0.833, 6.618], [8.426, 0.2, 11.258], [8.28, 4.0, 5.789], [10.03, 7.358, 6.075], [0.396, 3.266, 5.69], [7.738, 0.859, 7.517], [6.697, 4.778, 10.18], [0.888, 8.255, 5.949], [6.811, 3.658, 6.38], [0.109, 9.24, 11.816], [6.503, 2.665, 12.817], [4.859, 0.7, 7.334], [10.351, 4.002, 9.307], [3.14, 7.251, 11.837], [6.762, 5.4, 14.625], [3.263, 0.778, 7.769], [5.917, 3.61, 9.285], [3.456, 4.797, 10.95], [3.914, 7.117, 8.814], [10.159, 9.804, 7.652], [5.942, 1.714, 11.674], [6.037, 6.415, 6.83], [4.265, 3.652, 8.796], [1.804, 1.828, 11.601], [6.07, 2.284, 10.17], [1.479, 4.04, 9.36], [4.243, 6.141, 11.396], [0.844, 1.93, 6.495], [7.196, 6.24, 7.988], [6.655, 10.052, 5.637], [10.175, 5.834, 5.508], [4.367, 1.343, 11.836], [9.432, 4.923, 10.311], [2.39, 1.992, 7.058], [0.507, 10.448, 10.707], [3.052, 0.868, 11.026], [7.415, 8.677, 6.032], [0.568, 9.29, 13.319], [10.192, 2.56, 10.046], [3.17, 0.951, 9.404], [9.21, 0.554, 8.164], [8.287, 7.394, 8.406], [0.259, 1.508, 11.11], [6.299, 2.237, 5.774], [8.869, 8.301, 5.387], [2.455, 8.383, 10.881], [10.222, 1.77, 7.695], [7.858, 5.983, 12.242], [6.885, 0.363, 11.682], [6.664, 6.369, 13.32], [7.6, 8.695, 7.674], [8.695, 0.368, 9.68], [2.43, 9.941, 7.298], [8.008, 5.664, 10.639], [6.54, 1.225, 15.869], [4.443, 3.28, 14.539], [4.405, 5.037, 18.794], [6.258, 9.019, 24.602], [4.388, 6.31, 20.395], [2.855, 0.246, 20.99], [2.76, 9.022, 24.604], [6.636, 8.738, 17.554], [4.402, 2.429, 19.057], [7.137, 9.286, 19.503], [10.064, 2.452, 20.541], [4.505, 6.616, 22.599], [5.634, 3.314, 17.092], [5.406, 7.92, 19.658], [4.503, 2.618, 24.175], [9.756, 6.58, 24.56], [1.007, 9.341, 22.79], [2.757, 3.767, 24.613], [8.104, 3.239, 18.832], [6.254, 1.325, 24.546], [1.699, 3.654, 18.798], [2.757, 10.456, 23.07], [0.999, 1.37, 22.59], [6.259, 10.456, 23.073], [4.503, 1.366, 22.59], [7.051, 0.801, 18.534], [9.758, 10.46, 23.076], [9.758, 9.024, 24.608], [2.965, 7.264, 19.152], [4.508, 9.339, 22.784], [8.007, 1.369, 22.594], [4.508, 7.872, 24.18], [0.916, 3.885, 20.585], [8.185, 1.717, 20.445], [1.004, 2.618, 24.18], [3.315, 3.68, 17.625], [6.252, 3.767, 24.603], [4.278, 8.527, 17.88], [8.794, 5.918, 19.241], [1.808, 6.55, 17.681], [8.009, 7.872, 24.181], [6.212, 10.38, 20.975], [6.255, 5.207, 23.079], [2.755, 5.208, 23.086], [4.58, 1.037, 20.517], [8.666, 7.239, 16.034], [1.007, 7.874, 24.185], [9.755, 1.328, 24.551], [9.663, 1.062, 16.763], [3.229, 1.892, 16.747], [8.038, 3.278, 15.503], [9.757, 5.21, 23.087], [8.01, 6.618, 22.598], [4.964, 1.022, 17.245], [8.835, 10.352, 20.249], [2.462, 5.122, 16.524], [8.008, 4.092, 22.793], [8.011, 9.341, 22.788], [6.137, 5.267, 20.75], [2.757, 6.579, 24.556], [10.412, 6.313, 18.215], [2.753, 1.325, 24.541], [1.006, 4.094, 22.798], [6.26, 6.576, 24.551], [8.087, 1.944, 17.161], [2.671, 5.123, 21.011], [4.502, 4.089, 22.788], [8.005, 2.621, 24.18], [9.754, 3.769, 24.612], [6.081, 3.873, 19.203], [9.931, 5.191, 20.806], [1.003, 6.621, 22.602], [4.457, 10.304, 18.837], [2.36, 8.203, 16.865], [8.365, 7.714, 19.692], [1.126, 0.731, 18.686], [7.217, 5.594, 18.021], [8.424, 9.944, 14.605], [6.206, 3.233, 14.914], [6.878, 7.013, 16.345], [0.565, 8.285, 20.417], [6.311, 2.53, 20.69], [3.539, 8.514, 14.295], [1.378, 1.121, 14.87], [4.994, 6.935, 16.586], [4.469, 9.847, 16.352], [6.676, 7.793, 14.042], [10.42, 6.411, 13.937], [0.874, 8.03, 10.998]]}, "structure_after_r2SCAN": {"cell_angstrom": [10.5, 10.5, 30.0], "elements": "Si O O Si O O Si O O O O O O O O O O O Si Si O Si O O O O Si Si O O Si O O Si Si O Si O Si Si O O O O Si Si O O O O O O O Si Si O O O Si Si Si O O Si O O O Si O O O Si O O O O Hf O O O O Hf O O O O Hf O O O O O O Hf O Hf O O Hf O O O O Hf Hf Hf Hf Hf O Hf Hf Hf Hf O Hf Hf Hf O Hf O O O O Hf O Hf O O O O O O O O O O Hf O O Hf O Hf O O O O O Rb O Rb U U Rb O Rb Rb O O O Rb O", "tags": "00100110100011011001000010011011101100100111100001101101110010010111010111121121111211222212122221221222112121112122112211122111221212221122211211111111111111111", "positions_angstrom": [[9.808, 4.388, 6.183], [6.827, 3.411, 7.977], [8.963, 9.214, 11.707], [0.954, 9.727, 6.63], [6.502, 7.398, 5.634], [4.921, 6.725, 10.037], [2.999, 4.523, 9.385], [2.878, 5.903, 8.539], [8.246, 7.161, 9.99], [0.759, 0.532, 5.645], [5.803, 4.938, 6.186], [9.678, 7.114, 7.638], [5.254, 5.93, 12.59], [2.92, 9.812, 11.494], [9.866, 4.404, 7.798], [3.048, 8.356, 9.358], [9.405, 1.274, 12.055], [4.779, 7.23, 7.471], [6.358, 0.833, 6.618], [8.417, 0.174, 11.253], [8.28, 4.0, 5.789], [10.03, 7.358, 6.075], [0.396, 3.266, 5.69], [7.738, 0.859, 7.517], [6.702, 4.769, 10.173], [0.888, 8.255, 5.949], [6.811, 3.658, 6.38], [0.11, 9.21, 11.791], [6.546, 2.597, 12.817], [4.859, 0.7, 7.334], [10.354, 3.994, 9.308], [3.148, 7.25, 11.822], [6.792, 5.255, 14.588], [3.263, 0.778, 7.769], [5.921, 3.601, 9.293], [3.426, 4.796, 10.95], [3.914, 7.117, 8.814], [10.159, 9.804, 7.652], [5.953, 1.687, 11.665], [6.037, 6.415, 6.83], [4.265, 3.652, 8.796], [1.793, 1.818, 11.579], [6.079, 2.273, 10.161], [1.483, 4.02, 9.327], [4.242, 6.128, 11.396], [0.844, 1.93, 6.495], [7.196, 6.24, 7.988], [6.655, 10.052, 5.637], [10.175, 5.834, 5.508], [4.368, 1.353, 11.811], [9.439, 4.924, 10.296], [2.39, 1.992, 7.058], [0.502, 10.432, 10.689], [3.051, 0.869, 11.023], [7.415, 8.677, 6.032], [0.586, 9.234, 13.286], [10.192, 2.556, 10.052], [3.168, 0.951, 9.394], [9.21, 0.554, 8.164], [8.287, 7.394, 8.406], [0.25, 1.484, 11.106], [6.299, 2.237, 5.774], [8.869, 8.301, 5.387], [2.464, 8.387, 10.876], [10.222, 1.77, 7.695], [7.858, 5.951, 12.233], [6.865, 0.312, 11.631], [6.668, 6.273, 13.333], [7.6, 8.695, 7.674], [8.697, 0.355, 9.672], [2.43, 9.941, 7.298], [8.012, 5.653, 10.639], [6.593, 1.078, 15.855], [4.506, 3.145, 14.556], [4.464, 4.852, 18.822], [6.35, 8.854, 24.63], [4.471, 6.135, 20.424], [2.936, 0.076, 21.002], [2.851, 8.857, 24.632], [6.726, 8.567, 17.536], [4.478, 2.245, 19.074], [7.209, 9.116, 19.507], [10.116, 2.286, 20.593], [4.596, 6.452, 22.628], [5.674, 3.155, 17.089], [5.487, 7.734, 19.646], [4.594, 2.454, 24.204], [9.848, 6.415, 24.589], [1.098, 9.176, 22.819], [2.848, 3.602, 24.641], [8.164, 3.075, 18.848], [6.346, 1.161, 24.575], [1.757, 3.44, 18.858], [2.848, 10.291, 23.098], [1.09, 1.206, 22.619], [6.35, 10.292, 23.102], [4.594, 1.201, 22.618], [7.096, 0.615, 18.501], [9.849, 10.296, 23.105], [9.85, 8.859, 24.636], [3.045, 7.103, 19.177], [4.599, 9.174, 22.813], [8.098, 1.205, 22.622], [4.6, 7.708, 24.208], [0.995, 3.702, 20.659], [8.264, 1.543, 20.501], [1.096, 2.454, 24.209], [3.353, 3.494, 17.68], [6.343, 3.602, 24.632], [4.333, 8.346, 17.912], [8.866, 5.738, 19.267], [1.872, 6.372, 17.727], [8.101, 7.708, 24.209], [6.301, 10.2, 20.988], [6.346, 5.042, 23.108], [2.847, 5.043, 23.114], [4.659, 0.856, 20.544], [8.724, 7.106, 16.026], [1.099, 7.71, 24.214], [9.846, 1.163, 24.579], [9.732, 0.932, 16.768], [3.283, 1.713, 16.785], [8.095, 3.147, 15.543], [9.848, 5.045, 23.115], [8.101, 6.454, 22.627], [5.022, 0.838, 17.269], [8.906, 10.192, 20.233], [2.51, 4.938, 16.575], [8.099, 3.928, 22.822], [8.102, 9.177, 22.816], [6.226, 5.098, 20.746], [2.848, 6.415, 24.585], [10.469, 6.138, 18.222], [2.844, 1.16, 24.57], [1.097, 3.929, 22.827], [6.351, 6.412, 24.579], [8.152, 1.791, 17.189], [2.761, 4.949, 21.029], [4.594, 3.925, 22.816], [8.096, 2.456, 24.209], [9.846, 3.605, 24.641], [6.14, 3.691, 19.232], [10.02, 5.022, 20.814], [1.094, 6.456, 22.631], [4.552, 10.118, 18.864], [2.418, 7.996, 16.86], [8.438, 7.54, 19.675], [1.143, 0.526, 18.784], [7.313, 5.433, 17.987], [8.485, 9.781, 14.664], [6.264, 3.089, 14.956], [6.938, 6.848, 16.371], [0.626, 8.091, 20.47], [6.384, 2.351, 20.706], [3.637, 8.381, 14.329], [1.419, 0.963, 14.974], [5.055, 6.755, 16.611], [4.527, 9.669, 16.382], [6.68, 7.682, 14.078], [10.552, 6.317, 14.043], [0.884, 8.024, 10.947]]}, "run_times": ["melt and quench of 2 cells with the learned potential PET-MAD, 64 runs (161 atoms): 2,244 to 7,553 s each on 4 vCPUs (AMD EPYC, Intel Xeon).", "r²SCAN relaxation, 122 runs (161 atoms): 326 to 2,683 s each on 16 vCPUs (AMD EPYC, Intel Xeon).", "HSE06 single point, 2 runs (161 atoms): 611 to 837 s each on 16 vCPUs (AMD EPYC)."]}